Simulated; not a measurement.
{"formula": "HoAsS", "space_group": "Pnma", "property": "Bader charges", "method": {"name": "r²SCAN, with Bader's analysis of the density", "program": "our DFT code", "known_error": "In our tests on ten compounds of lanthanides with 4f in the core, our DFT code's charge on the lanthanide was 0.03 to 0.08 e higher than VASP's, and no other element's differed by more."}, "notes": ["A Bader charge is not an oxidation state: in a salt it's usually smaller, and in an alloy it also counts how the atoms share the space.", "Our own script averages the atoms' charges, and gives any maximum of the density on a bond between two like atoms of a non-metal or metalloid to those atoms.", "Electrons between the atoms, as in an electride, count as an atom's unless the density has a maximum there.", "The remaining notes are on the crystal's structure and ground state.", "Ho is calculated as trivalent, with its 4f electrons held in the core, so their moment and levels are left out. Its PAW file is pslibrary's, regenerated with an added f projector that was set by agreement with VASP."], "caution": "The crystal's structure or ground state is in some doubt; see the notes after the results.", "values": {"mean_charges_e": {"Ho": 1.87, "As": -0.55, "S": -1.33}, "mean_basin_volumes_Å3": {"Ho": 14.9, "As": 22.0, "S": 24.3}}, "structure": {"cell": {"a": 16.877, "b": 3.792, "c": 3.822}, "sites": [["Ho", "4c", 0.1456, 0.25, 0.2359], ["As", "4c", 0.0011, 0.25, 0.72], ["S", "4c", 0.3128, 0.25, 0.2382]], "relaxed_in": "r²SCAN", "starting_structure": "a calculated one from the Open Quantum Materials Database"}, "ground_state": {"method": "r²SCAN", "program": "our DFT code", "energy_above_hull_meV_per_atom": 0, "magnetic_order_without_4f_moments": "none"}, "notes_on_the_results": {"notes": ["The remaining notes are on the crystal's structure and ground state.", "The ground state's bands, in r²SCAN, touch or overlap only slightly, and that functional can close a real gap."]}, "run_times": {"this_property": ["Our DFT code, r²SCAN single point with Bader charges (12 atoms, 180 k-points): 27 s on 4 vCPUs (AMD EPYC)."]}}